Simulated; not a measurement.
{"formula": "Ca5Cu2Ga", "space_group": "I4/mcm", "property": "relaxed structure and formation energy", "method": {"name": "r²SCAN", "program": "dft", "known_error": "On alloys and other crystals with few anions or none in our tests, it missed measured formation enthalpies by 0.05 eV per atom and volumes by 1.5% on average. Its competing phases and elements may have used any of our builds. Put on one zero, their energies agreed within 0.13 meV per atom in nine of ten, but about one magnetic run in fifty ended in another state."}, "notes": ["A learned potential took the relaxation's first steps, and DFT finished it. No distortion of lower symmetry was looked for, except any that an order of spins or orbitals brings, so the crystal may be unstable against one.", "The hull is built from a list of measured and predicted phases of these elements, in the same method. Most of those were relaxed by a learned potential and then loosely by DFT, which in a few left the potential's cell as it was.", "In our tests the cohesive energies of 22 transition metals missed by 0.4 eV per atom on average, and a compound carries its elements' errors in proportion.", "The states at the Fermi level are averaged over about 0.1 eV.", "A label such as Ca1 counts that element's sites, in the structure's order.", "The formation energy is relative to fcc Ca, fcc Cu and α-Ga.", "Our list of phases has no other structure of this formula, so none was compared."], "values": {"formation_energy_eV_per_atom": -0.21, "energy_above_hull_meV_per_atom": 6, "cohesive_energy_eV_per_atom": 2.84, "band_gap_eV": 0.0, "states_at_fermi_level_per_eV_per_atom": 0.56, "unenhanced_sommerfeld_coefficient_mJ_per_K2_per_mol_of_atoms": 1.33, "density_g_per_cm3": 3.01, "volume_Å3_per_atom": 27.44, "magnetic_order": "none", "dimensions_of_bonding": 3, "is_polar": false, "nearest_neighbours_Å": {"Cu–Cu": 2.4, "Ca–Cu": 3.08, "Ca–Ga": 3.26}, "neighbours": {"Ca1": "4 Cu at 3.14 Å, 8 Ca at 3.54 Å and 2 Ga at 3.66 Å", "Ca2": "3 Cu (2 at 3.08 and 1 at 3.16 Å), 2 Ga at 3.26 Å and 4 Ca (3 at 3.54 and 1 at 3.83 Å)", "Cu": "1 Cu at 2.40 Å and 8 Ca (4 at 3.08, 2 at 3.14 and 2 at 3.16 Å)", "Ga": "10 Ca (8 at 3.26 and 2 at 3.66 Å)"}, "lowest_mixture_of_other_formulas": [{"formula": "Ca28Ga11", "space_group": "Imm2", "share_of_atoms": 0.443, "formation_energy_eV_per_atom": -0.362, "structure_is_from": "the Materials Project"}, {"formula": "CaCu", "space_group": "P2_1/m", "share_of_atoms": 0.386, "formation_energy_eV_per_atom": -0.108, "structure_is_from": "the Materials Project"}, {"formula": "Ca2Cu", "space_group": "Pnma", "share_of_atoms": 0.171, "formation_energy_eV_per_atom": -0.084, "structure_is_from": "the Materials Project"}], "energy_above_that_mixture_meV_per_atom": 6}, "structure": {"cell": {"a": 7.744, "c": 14.64}, "sites": [["Ca", "4c", 0, 0, 0], ["Ca", "16l", 0.175, 0.675, 0.143], ["Cu", "8h", 0.3906, 0.8906, 0], ["Ga", "4a", 0, 0, 0.25]], "relaxed_in": "r²SCAN", "before_relaxation": {"source": "a calculated one from the Alexandria database", "space_group": "I4/mcm", "cell": {"a": 7.79, "c": 14.624}, "sites": [["Ca", "4c", 0, 0, 0], ["Ca", "16l", 0.1729, 0.6729, 0.1434], ["Cu", "8h", 0.3876, 0.8876, 0], ["Ga", "4a", 0, 0, 0.25]]}}, "notes_on_the_results": {"notes": ["The relaxed crystal is itself among the listed phases, one from Alexandria.", "No lower state came from starting with parallel or opposed spins."]}, "run_times": {"relaxation_and_ground_state": ["The learned potential PET-MAD, first guess at the structure, which DFT may not use (16 atoms): 22 s on 4 vCPUs (AMD EPYC).", "r²SCAN single point, 7 runs (16 atoms): from 13 s (75 k-points, light settings) to 37 s (75 k-points, spin-polarised, light settings) on 4 vCPUs (AMD EPYC), summing to 3.1 min.", "r²SCAN single point, 4 runs (spin-polarised, light settings): from 15 s (16 atoms, 75 k-points) to 2.0 min (32 atoms, 64 k-points) on 16 vCPUs (AMD EPYC), summing to 3.6 min.", "r²SCAN relaxation (16 atoms, 5×5×5 k-mesh, 5 steps): 14 s on 16 vCPUs (AMD EPYC).", "r²SCAN single point with band energies (16 atoms, 5×5×5 k-mesh, bands at 70 k-points): 18 s on 16 vCPUs (AMD EPYC).", "Together these used 80 vCPU-minutes."]}}